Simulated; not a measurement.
{"material": "amorphous Al₇₄Hf₂₆ oxide", "nominal_atomic_percent": {"Al": 28.14, "Hf": 9.89, "O": 61.98}, "how_its_cells_were_made": "The learned potential PET-MAD-S 1.6 cooled 6 melts of about 100 atoms (starting temperature 3600 to 4300 K) at 80 to 96 K/ps, with its pressure corrected to DFT's, to 45% of their starting temperature, and then to 300 K in a few ps. VASP, in r²SCAN+rVV10 without spin, then relaxed each glass's atoms and volume at 0 K. Springs kept the hot anions from pairing. So fast a quench leaves more disorder than a real glass has, and the composition may really crystallise or unmix.", "cell": "Number 2 of 6. One cell's values scatter about the glass's.", "atoms_in_the_cell": {"Al": 28, "Hf": 10, "O": 62}, "structure": {"method": "A learned potential's quench, last relaxed in r²SCAN+rVV10 by our DFT code.", "cubic_cell_side_angstrom": 10.439, "positions_angstrom": {"Al": [[5.91, 1.52, 8.45], [5.23, 6.92, 3.95], [8.27, 7.19, 3.34], [6.74, 4.42, 2.57], [9.07, 9.82, 2.24], [1.09, 3.8, 4.12], [0.19, 7.69, 0.04], [3.4, 7.52, 1.31], [2.74, 0.68, 8.18], [8.43, 5.57, 0.7], [3.85, 4.5, 2.69], [6.96, 8.25, 5.97], [3.85, 2.7, 6.26], [6.12, 8.78, 1.74], [5.58, 4.38, 7.23], [1.44, 1.99, 2.49], [10.25, 6.42, 5.51], [3.93, 8.5, 6.58], [3.13, 2.71, 0.12], [4.91, 10.39, 0.03], [8.18, 1.73, 3.66], [0.3, 0.23, 10.2], [9.68, 9.72, 5.09], [2.29, 0.74, 5.05], [8.8, 6.86, 8.12], [6.46, 0.23, 5.54], [1.13, 8.32, 3.69], [2.61, 10.16, 1.57]], "Hf": [[4.78, 1.43, 2.93], [3.24, 6.27, 8.93], [6.03, 7.26, 9.25], [8.77, 1.48, 7.39], [1.08, 3.49, 8.28], [2.67, 5.69, 5.71], [7.96, 2.15, 0.08], [8.68, 4.17, 5.59], [0.89, 8.9, 7.3], [1.3, 4.94, 0.99]], "O": [[5.31, 5.29, 3.38], [4.85, 7.83, 2.5], [4.49, 6.72, 0.07], [9.93, 8.09, 6.06], [3.56, 9.2, 0.46], [4.26, 4.41, 6.02], [7.9, 9.61, 5.4], [10.16, 7.84, 8.76], [3.83, 1.26, 0.82], [6.27, 1.18, 10.18], [1.14, 0.81, 1.21], [5.43, 9.24, 5.87], [9.5, 1.2, 9.46], [10.1, 0.06, 6.77], [0.58, 4.67, 5.48], [9.04, 5.91, 4.36], [2.89, 5.86, 1.99], [9.8, 8.38, 3.42], [4.96, 2.75, 7.64], [1.35, 6.86, 4.6], [2.75, 4.35, 4.1], [4.06, 7.15, 5.27], [1.83, 6.96, 10.33], [7.72, 8.66, 2.33], [7.53, 6.06, 2.14], [6.48, 1.15, 4.06], [1.24, 2.06, 4.28], [2.3, 7.39, 7.16], [5.23, 3.26, 2.23], [10.05, 6.29, 1.0], [8.32, 1.07, 1.75], [5.48, 10.37, 1.95], [6.82, 0.71, 7.17], [5.15, 5.47, 8.48], [2.32, 1.98, 6.83], [7.94, 6.34, 9.63], [10.04, 9.27, 0.69], [9.43, 5.74, 6.98], [2.63, 3.22, 1.76], [7.88, 3.52, 3.6], [0.21, 4.1, 9.95], [2.87, 4.41, 10.02], [7.31, 7.66, 7.56], [0.41, 3.68, 2.49], [7.68, 3.96, 0.89], [1.4, 10.03, 8.95], [4.05, 1.5, 4.99], [7.02, 4.58, 6.37], [2.24, 4.96, 7.59], [6.15, 8.89, 10.4], [9.88, 3.13, 7.29], [2.06, 8.54, 2.25], [2.09, 2.02, 9.31], [2.79, 9.94, 6.7], [2.83, 0.63, 3.09], [9.44, 0.41, 3.7], [1.19, 9.7, 4.82], [4.4, 0.46, 8.75], [7.47, 2.63, 8.59], [4.5, 7.91, 8.14], [8.52, 2.09, 5.47], [6.84, 7.29, 4.52]]}}, "density": {"method": "The volume that VASP's r²SCAN+rVV10 gave after the learned potential's quench.", "known_error": "It was 4% from the measured density (root mean square) in 45 oxide glasses and dense films.", "g_per_cm3": 5.16}, "thermal_conductivity": {"method": "Calculated by the harmonic theory of Allen and Feldman, in r²SCAN+rVV10 without spin, by our plane-wave PAW DFT code. That relaxed the cell's atoms again at its volume, to 0.003 eV/Å, and found its force constants by perturbation theory, at 500 eV and Γ. They were interpolated to 4×4×4 wavevectors, with the long-ranged forces of the Born charges. A mode's diffusivity sums its couplings to the others by the heat flux, and we gave that sum's delta function a Gaussian's standard deviation of 1.4 meV, which is four spacings of the lower half of the modes. The modes have Bose–Einstein statistics, and the structure is frozen at every temperature. Anharmonicity, the long free paths of sound waves, any electrons' heat and a film's interfaces are left out.", "known_error": "It usually reads low, and it failed its check on films. For about 55 bulk oxide glasses at room temperature, it gave a median 0.8 of the measured value, and 0.65 to 1.1 for eight in ten. About a quarter of those were measured as diffusivities, which we multiplied by our own heat capacities. For 19 oxide and nitride films the median was 0.8 too, but that range was 0.5 to 1.6, and it predicted the changes between one laboratory's films no better than assuming none. In–Zn and In–Ga–Zn oxides read 0.45 to 0.75, and no oxide of Hf or Zr could be checked. Other temperatures are nearly unchecked, and the cold values can be much lower still, as Si₃N₄'s was at 100 K.", "at_300_k_w_per_m_k": 1.05, "along_x_y_and_z_at_300_k_w_per_m_k": [1.01, 1.09, 1.05], "by_temperature_w_per_m_k": {"100 K": 0.397, "150 K": 0.626, "200 K": 0.809, "250 K": 0.947, "300 K": 1.05, "400 K": 1.18, "500 K": 1.26, "600 K": 1.31}}, "dielectric_response": {"method": "Perturbation theory in r²SCAN+rVV10 by our DFT code, on a shifted 2×2×2 mesh, with the ions' part from the harmonic modes at Γ. One soft mode can dominate that part in a cell.", "known_error": "These weren't themselves checked against measurements. In 356 oxide cells both constants were a median 2% above those of a method in VASP, whose static constant erred by about 25% against measured oxides. That one was 1.6 to 1.8 times too high for five of nine films with much La or Zr, and only 0.4 to 0.6 of the four highest measured constants, those of Nb₂O₅, SrTa₂O₆, LaLuO₃ and a bismuth borate.", "electronic_dielectric_constant": 3.24, "static_dielectric_constant": 10.8, "mean_born_charges_e": {"Al": 2.87, "Hf": 4.53, "O": -2.02}}, "run_times": ["r²SCAN+rVV10 relaxation, perturbation theory with a field and Allen–Feldman sums in our DFT code (100 atoms): 454 s on 16 vCPUs (AMD EPYC)."]}